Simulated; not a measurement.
{"formula": "Zr2Pd", "space_group": "I4/mmm", "property": "orbital make-up of the electronic states", "method": {"name": "r²SCAN, with Löwdin's projections of the states", "program": "our DFT code", "known_error": "In our tests on 61 crystals, our DFT code and VASP agreed within 0.05 eV on a centre and 1 point on a share nine times in ten, but another choice of orbitals often changes a share by 10 to 60% of itself, and typically moves a centre by 0.1 eV, or by 0.3 for an early metal's d and 0.7 for a metal's p."}, "notes": ["Our DFT code projects the states on free atoms' orbitals, made orthogonal by Löwdin's method, and our own script averages over energy, so counts and shares are approximate.", "A shell's centre is the mean energy of the middle 80% of its filled states, over all its element's atoms, and its marks are the means around their 10% and 90% points. Its count includes its share of the bonds, so a formally empty shell has one too.", "Energies are from the Fermi level, and states are counted down to −12 eV, or −17 for Zr 4d. A shell may have gaps between its marks, so its centre is a mean and needn't be a level. Weight in a distant band can pull a mark far out, and the centre too.", "Densities of states are of both spins, and are converged to about 5%, except beside narrow peaks and in dips. Those at the Fermi level are averaged over about 0.1 eV, so beside a steep edge they take in its tail.", "The rest of the states lies in shells that aren't named, such as most elements' outer s, or in no orbital, as between the atoms. Most metals' empty p shells aren't projected on, so their neighbours' counts and shares take in part of that weight."], "caution": "The crystal's structure or ground state is in some doubt; see the notes after the results.", "values": {"filled_shells": {"Zr 4d": {"electrons_per_atom": 3.0, "centre_eV": -1.72, "lower_mark_eV": -4.2, "upper_mark_eV": -0.4}, "Pd 4d": {"electrons_per_atom": 9.2, "centre_eV": -3.83, "lower_mark_eV": -4.5, "upper_mark_eV": -2.4}}, "states_at_the_fermi_level_per_eV_per_atom": 0.61, "mean_states_per_eV_per_atom_in_ranges_from_the_fermi_level": {"−1.5 to 0 eV": 1.02, "−0.3 to 0 eV": 0.7, "0 to 0.3 eV": 0.7, "0 to 1.5 eV": 1.01}, "shares_at_the_fermi_level_percent": {"Zr 4d": 71, "Pd 4d": 13, "the rest": 16}, "states_at_the_fermi_level_per_eV_per_atom_of_its_element": {"Zr 4d": 0.65, "Pd 4d": 0.23}}, "structure": {"cell": {"a": 3.333, "c": 10.811}, "sites": [["Zr", "4e", 0, 0, 0.3436], ["Pd", "2a", 0, 0, 0]], "relaxed_in": "r²SCAN", "starting_structure": "a measured one from the Crystallography Open Database"}, "ground_state": {"method": "r²SCAN", "program": "our DFT code", "energy_above_hull_meV_per_atom": 0, "magnetic_order": "none"}, "notes_on_the_results": {"notes": ["Within 1.5 eV of the Fermi level the density of states, per eV and atom and averaged over about 0.1 eV, is highest (1.94) at −0.90 eV. It stays above half of that from −1.08 to −0.63 eV. Within 1.5 eV of the Fermi level it is lowest (0.40) at +0.45 eV.", "The remaining notes are on the crystal's structure and ground state.", "Only estimates put some other structures of this formula higher, so one may still be lower. They rest partly on a stored DFT result in VASP's r²SCAN, shifted by a fit to the scale of our DFT code's r²SCAN, and partly on a structure that a learned potential relaxed, and DFT didn't."]}, "run_times": {"this_property": ["Our DFT code, r²SCAN single point with density of states (3 atoms, 11×11×11 k-mesh, 21×21×21 k-mesh for the density of states): 25 s on 4 vCPUs (Intel Xeon)."]}}